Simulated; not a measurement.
{"reaction": "B(CF3)Cl2 → BCl2 + CF3", "what": "Loss of CF3 from dichloro(trifluoromethyl)borane as a radical, in the gas", "ligands": {"CF3": "trifluoromethyl"}, "about": "Each species is calculated as one uncharged molecule in vacuum, in its lowest form found, whatever its form in a real solid, liquid or vapour. Molecules are chosen to fill series, and some have never been made.", "series": ["Loss of CF3 from M(CF3)Cl2 as a radical, in the gas", "Loss of X from BCl2X as a radical, in the gas", "Loss of CF3 from B(CF3)Z2 as a radical, in the gas"], "method": {"program": "The DFT code, in Gaussian basis sets, with all electrons and scalar relativity (X2C).", "structures": "Shapes, conformers and spins were searched with the learned potential OrbMol-v2. The lowest few of each spin were then relaxed in PBE0-D3(BJ), which also gave the harmonic vibrations. That used x2c-TZVPPall on C and H, and the energies' basis on other atoms.", "energies": "Single points on those structures, each with a search for lower electronic states, in x2c-TZVPPall (quadruple zeta from K on) with added diffuse functions, and with no counterpoise correction. Open shells are unrestricted, and so is a singlet where that lowers it. Each species has the spin that is lowest in ωB97M-V, which is the main method. ωB97M(2) is a double hybrid.", "CCSD(T)": "On restricted Hartree–Fock orbitals, in x2c-TZVPPall, plus MP2's change on going to x2c-QZVPPall with added diffuse functions. Hf to Hg instead have cc-pwCVTZ-PP and cc-pwCVQZ-PP, with core potentials. The valence is correlated, with any shells just under it, and the rest is frozen. It isn't extrapolated to a complete basis.", "thermal_terms": "An ideal gas at 1 bar, of rigid rotors with PBE0-D3(BJ)'s unscaled harmonic vibrations. The entropy of modes under about 100 cm⁻¹ is damped by Grimme's formula. Only one conformer counts, so entropies and free energies of floppy molecules are rough. All the methods share these terms, and the spin–orbit shift.", "charges_and_bond_orders": "Intrinsic charges and spin populations come from the DFT code's own form of intrinsic atomic orbitals, and bond orders are Wiberg–Mayer indices in similar orbitals.", "spin_orbit_coupling": "Only degenerate radicals' first-order lowering is counted, from their PBE0 orbitals, or for a free atom from the DFT code's built-in PBE atom."}, "check_against_measurements": "This reaction counts as unchecked, as the check had too few cases like it. On 36 measured main-group bond enthalpies (nearly all to H, halogens or alkyls, and none of them to Ga or In), ωB97M-V is off by a mean of 10 kJ/mol (3.1%), and passes the marks that were set beforehand.", "check_of_the_search": "Of 139 random reactions that were searched again, with 2.5 times the effort and other random starts, 0 of 263 species and 2 of 32 saddles came out over 4 kJ/mol lower. The largest fall in a barrier was 41 kJ/mol (13%). The reaction enthalpies moved by a mean of 0.1 kJ/mol (0.04%). That leaves out 1 whose repeat hadn't ended.", "products_less_reactants": {"enthalpy_at_298_K_kJ_per_mol": {"ωB97M-V": 428.8, "PBE0-D3(BJ)": 396.6, "r²SCAN-D4": 382.2, "ωB97M(2)": 423.4, "CCSD(T)": 416.7}, "agreement": "The 5 values agree on its sign. They span 47 kJ/mol, or 11% of ωB97M-V's.", "its_parts_kJ_per_mol": {"ωB97M-V electronic energy": 437.9, "spin–orbit shift": 0.0, "PBE0-D3(BJ) zero-point energy": -11.0, "heating to 298 K": 1.9}, "PBE0-D3(BJ)_entropy_at_298_K_J_per_mol_K": 175, "ωB97M-V_Gibbs_energy_at_1_bar_kJ_per_mol": {"298 K": 377, "500 K": 340, "700 K": 305}, "D3(BJ)_dispersion's_part_of_PBE0's_value_kJ_per_mol": 6.5}, "the_broken_bond_in_PBE0-D3(BJ)": {"ligand": "CF3", "distances_Å": {"B–C": 1.617}, "bond_order": 0.88, "relaxed_force_constant_N_per_m": 342, "ligand's_intrinsic_charge_e": -0.14, "ligand's_Bader_charge_e": -0.69, "electronic_energy_to_part_the_unrelaxed_fragments_kJ_per_mol": 422, "their_relaxation_afterwards_kJ_per_mol": {"the rest": -1, "the ligand": -16}}, "ceilings_on_the_rate": {"method": "A rough ceiling, as no path was searched: the equilibrium constant, times the rate at which the two products would rejoin if every collision of hard spheres 5 Å across did so, and at most kT/h. A barrier to rejoining, a change of spin or the need to line up makes the real rate lower, perhaps by powers of ten. It's the forward rate alone, in the high-pressure limit, so a small molecule at a reactor's pressure can be far slower, and a surface far faster. The rates aren't checked against measurements, and an error of 10 kJ/mol changes one 8-fold at 300 °C. The methods share their entropies, whose error can be tenfold too, and isn't in the spread.", "200 °C": {"log10_of_the_rate_per_s": {"ωB97M-V": -28.3, "PBE0-D3(BJ)": -24.8, "r²SCAN-D4": -23.2, "ωB97M(2)": -27.7, "CCSD(T)": -27.0}, "spread_across_methods_in_powers_of_ten": 5.2, "in_ωB97M-V": {"set_by": "the products' parting", "ΔH_kJ_per_mol": 427, "log10_of_the_prefactor_of_exp(−ΔH/RT)_per_s": 18.8}}, "300 °C": {"log10_of_the_rate_per_s": {"ωB97M-V": -20.1, "PBE0-D3(BJ)": -17.2, "r²SCAN-D4": -15.8, "ωB97M(2)": -19.6, "CCSD(T)": -19.0}, "spread_across_methods_in_powers_of_ten": 4.3, "in_ωB97M-V": {"set_by": "the products' parting", "ΔH_kJ_per_mol": 426, "log10_of_the_prefactor_of_exp(−ΔH/RT)_per_s": 18.7}}, "400 °C": {"log10_of_the_rate_per_s": {"ωB97M-V": -14.3, "PBE0-D3(BJ)": -11.8, "r²SCAN-D4": -10.7, "ωB97M(2)": -13.9, "CCSD(T)": -13.4}, "spread_across_methods_in_powers_of_ten": 3.6, "in_ωB97M-V": {"set_by": "the products' parting", "ΔH_kJ_per_mol": 425, "log10_of_the_prefactor_of_exp(−ΔH/RT)_per_s": 18.6}}}, "species": [{"species": "B(CF3)Cl2", "name": "dichloro(trifluoromethyl)borane", "formula": "CBCl2F3", "spin": "singlet", "starts_relaxed": {"by the learned potential": 24, "by DFT, until clearly higher": 4}, "in_PBE0-D3(BJ)": {"bonds_to_the_centre": [{"ligand": "CF3", "count": 1, "distances_Å": {"B–C": 1.617}, "bond_order": 0.88, "relaxed_force_constant_N_per_m": 342, "ligand's_intrinsic_charge_e": -0.14}, {"ligand": "Cl", "count": 2, "distances_Å": {"B–Cl": 1.723}, "bond_order": 1.29, "relaxed_force_constant_N_per_m": 389, "ligand's_intrinsic_charge_e": -0.01}], "angles_degrees": {"C–B–Cl": [119], "Cl–B–Cl": [122]}, "centre's_charge_e": {"intrinsic": 0.16, "Bader": 2.04}, "dipole_moment_D": 1.55, "highest_filled_level_eV": -9.76, "orbital_gap_eV": 7.28, "zero_point_energy_kJ_per_mol": 55.2, "entropy_at_298_K_J_per_mol_K": 360, "strongest_harmonic_infrared_bands_[cm⁻¹,km/mol]": [[938, 142], [1045, 374], [1128, 232], [1178, 201], [1330, 61]], "atoms_Å": "B 0.000 0.000 0.000; F 0.007 1.318 2.022; C 0.317 0.082 1.583; F -0.401 -0.788 2.303; F 1.605 -0.133 1.873; Cl -1.598 -0.402 -0.502; Cl 1.252 0.373 -1.123"}}, {"species": "BCl2", "name": "boron dichloride", "formula": "BCl2", "spin": "doublet", "⟨S²⟩_in_ωB97M-V": 0.752, "starts_relaxed": {"by the learned potential": 8, "by DFT, until clearly higher": 3}, "in_PBE0-D3(BJ)": {"bonds_to_the_centre": [{"ligand": "Cl", "count": 2, "distances_Å": {"B–Cl": 1.719}, "bond_order": 1.35, "relaxed_force_constant_N_per_m": 373, "ligand's_intrinsic_charge_e": -0.01}], "angles_degrees": {"Cl–B–Cl": [125]}, "centre's_charge_e": {"intrinsic": 0.02, "Bader": 1.42}, "centre's_intrinsic_spin_population": 0.88, "dipole_moment_D": 0.28, "highest_filled_level_eV": -6.45, "orbital_gap_eV": 4.4, "zero_point_energy_kJ_per_mol": 11.9, "entropy_at_298_K_J_per_mol_K": 270, "strongest_harmonic_infrared_bands_[cm⁻¹,km/mol]": [[282, 1], [703, 19], [1008, 388]], "atoms_Å": "B 0.000 0.000 0.000; Cl -1.614 -0.338 0.486; Cl 0.955 -0.980 -1.041"}}, {"species": "CF3", "name": "trifluoromethyl radical", "formula": "CF3", "smiles": "F[C](F)F", "spin": "doublet", "⟨S²⟩_in_ωB97M-V": 0.752}], "run_times": ["search over shapes, conformers and spins, with the learned potential OrbMol-v2, 3 runs (3 to 7 atoms): 9 to 24 s each on 4 vCPUs (AMD EPYC, Intel Xeon).", "PBE0-D3(BJ) relaxations and vibrations, in the DFT code, 3 runs (3 to 7 atoms): 25 to 278 s each on 4 vCPUs (AMD EPYC, Intel Xeon).", "single points in four functionals, with PBE0's charges and bond orders, in the DFT code, 3 runs (3 to 7 atoms): 10 to 64 s each on 4 vCPUs (AMD EPYC).", "CCSD(T) in a triple-zeta basis, and MP2 in a quadruple-zeta one, in the DFT code (7 atoms): 71 s on 8 vCPUs (AMD EPYC).", "CCSD(T) in a triple-zeta basis, and MP2 in a quadruple-zeta one, in the DFT code, 2 runs (3 to 4 atoms): 8 to 17 s each on 4 vCPUs (AMD EPYC).", "PBE0-D3(BJ) single points of the two unrelaxed fragments, in the DFT code (3 atoms): 7 s on 4 vCPUs (AMD EPYC)."]}